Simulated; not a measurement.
{"formula": "Rh4Pt2In2B", "space_group": "I4/mmm", "property": "optical response and colour of a metal", "method": {"name": "r²SCAN", "program": "dft", "known_error": "In our tests on 21 metals, its reflectance near 633 nm missed the measured one by 4 percentage points in the median, but by 19 to 28 in copper, TiN and AuAl₂, and in an earlier test by 38 in VN."}, "notes": ["The spectrum is that of independent particles, without local fields or spin–orbit coupling. The free electrons' damping isn't calculated, but taken as 0.1 eV. The transitions between bands are smeared by 0.1 eV, and their lifetimes, which would smooth peaks and dips, are left out.", "A reflectance is a flat surface's at normal incidence, and the colour is that of its mirror reflection in daylight. They and ε are means over polarisations. The film is free-standing and has that mean ε, and the sunlight is AM1.5G. The sphere is far smaller than the wavelength, and a value for a range is a mean over photon energy.", "The lowest plasmon is taken as the first energy at which ε₁ rises through zero with an ε₂ under 2, or under 5 if that zero is sharp. The strongest peak of energy loss can lie far higher. Over 8 eV ε₁ often grazes zero, so the plasmon can be many eV wide, and another zero could have counted. Its energy hasn't been tested against measurement."], "values": {"unscreened_plasma_energy_of_free_electrons_eV": 4.48, "least_unscreened_plasma_energy_over_polarisations_eV": 4.29, "polarisation_of_plasmon_and_onset": "along c", "lowest_plasmon_eV": 21.78, "interband_onset_eV": null, "reflectance_percent": {"450 nm": 59, "550 nm": 66, "633 nm": 63, "650 nm": 63}, "permittivity_at_633_nm": {"ε1": -5.3, "ε2": 28}, "interband_ε2": {"0.5 eV": 65, "0.75 eV": 38, "1 eV": 27, "1.25 eV": 32, "1.5 eV": 41, "2 eV": 27, "3 eV": 12, "5 eV": 7.8}, "plasmonic_quality_−ε1/ε2_at_633_nm": 0.19, "colour_CIELAB": {"L*": 84, "a*": -4, "b*": 4, "C*": 6}, "sunlight_absorbed_by_an_opaque_piece_percent": 37, "daylight_through_a_10_nm_film_percent": 17, "width_of_hyperbolic_range_eV": 0.0, "absorption_of_a_small_sphere_in_water_um2_per_um3": {"400 to 700 nm": 15, "700 to 1350 nm": 4.0}, "mean_interband_ε2_from_800_to_2500_nm": 38}, "structure": {"cell": {"a": 5.749, "c": 7.972}, "sites": [["Rh", "8h", 0.2545, 0.2545, 0], ["Pt", "4e", 0, 0, 0.261], ["In", "4d", 0, 0.5, 0.25], ["B", "2a", 0, 0, 0]], "relaxed_in": "r²SCAN", "starting_structure": "a guess, made by putting other elements into another crystal's structure, and relaxing or resizing it with learned potentials"}, "ground_state": {"method": "r²SCAN", "program": "dft", "energy_above_hull_meV_per_atom": 0, "magnetic_order": "none"}, "notes_on_the_results": {"notes": ["The DFT code found the electrons' ground state again for the spectrum, with its own PAW datasets, at the structure that an earlier build had relaxed. The spectrum's ε₁ includes, at each photon energy, the part from the empty bands above those that are summed, and from the atoms' cores where their datasets allow that.", "The free electrons' plasma energy is 4.48 eV (4.3 across c and 4.8 along c). The plasmon is given for light polarised along c, where the crystal conducts best. That polarisation's ε₁ first rises through zero at 1.02 eV, but with an ε₂ of 30 that is too damped to count as a plasmon. The lowest zero that is sharp, or has little loss, is the plasmon at 21.78 eV.", "Up to 8 eV, the mean ε₂ of the transitions between bands has local peaks of 42 at 1.5 eV and 7.8 at 5.8 eV. For light polarised along c, the ε₂ of the transitions between bands is already over 1 at 0.3 eV, the lowest energy that is looked at, so no onset is given. A clear window, in which it stays under 1 just above the plasmon, is looked for only where the plasmon lies under 5 eV.", "At 633 nm, by axis, ε is −0.08 + 28i across c and −16 + 28i along c. Depending on the polarisation, it reflects 59% across c and 70% along c, a contrast of 12 points by the unrounded values.", "Between 0.5 and 5 eV, a small sphere of it in water absorbs with its most prominent peak at 3.92 eV, where its cross-section for each volume is 54 μm² per μm³ and ε is −0.80 + 6.4i for the polarisation that absorbs most. The sphere's plasmon needs ε₁ near −3.5 and a small ε₂.", "From 5.94 eV to 6.31 eV, ε₁ is negative for one polarisation and positive for another, and that is the widest of several such stretches. But to count as hyperbolic it has to be larger in size than ε₂ in both, and no such range is 0.05 eV wide. Within that stretch it comes nearest at 6.16 eV, where ε is −0.56 + 7.5i across c and 0.39 + 7.1i along c."]}, "run_times": {"this_property": ["r²SCAN single point with independent-particle optics (9 atoms, 8×8×8 k-mesh, 72 empty bands, k·p interpolation between the k-points): 27 s on 16 vCPUs (Intel Xeon)."]}}